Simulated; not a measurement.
{"formula": "KNaB12H12", "space_group": "P1", "property": "relaxed structure and formation energy", "method": {"name": "r²SCAN", "program": "dft", "known_error": "On compounds other than oxides and halides in our tests, it missed measured formation enthalpies by 0.06 eV per atom and volumes by 1.6% on average. Its competing phases and elements may have used any of our builds. Put on one zero, their energies agreed within 0.13 meV per atom in nine of ten, but about one magnetic run in fifty ended in another state."}, "notes": ["DFT took every step of the relaxation. No distortion of lower symmetry was looked for, except any that an order of spins or orbitals brings, so the crystal may be unstable against one.", "The hull is built from a list of measured and predicted phases of these elements, in the same method. Most of those were relaxed by a learned potential and then loosely by DFT, which in a few left the potential's cell as it was.", "The formation energy leaves out zero-point energy, which matters with so much hydrogen.", "A label such as K1 counts that element's sites, in the structure's order.", "The formation energy is relative to bcc K, bcc Na, α-rhombohedral B and H₂ molecules.", "Our list of phases has no other structure of this formula, so none was compared.", "The gap in r²SCAN is typically 20 to 30% too narrow, by our tests."], "caution": "Some of these results are doubtful; see the notes after them.", "structure": {"cell": {"a": 7.023, "b": 7.057, "c": 11.754, "alpha": 88.26, "beta": 87.23, "gamma": 64.14}, "sites": [["K", "1a", 0.012, 0.0078, -0.0119], ["K", "1a", -0.1105, 0.8923, 0.4697], ["Na", "1a", 0.2668, 0.2159, 0.6867], ["Na", "1a", 0.5696, 0.5852, 0.1997], ["B", "1a", 0.0279, 0.4014, 0.2831], ["B", "1a", 0.0887, 0.1393, 0.2457], ["B", "1a", 0.1642, 0.2993, 0.1514], ["B", "1a", 0.1197, 0.1988, 0.3871], ["B", "1a", 0.2417, 0.4562, 0.2351], ["B", "1a", 0.2149, 0.3941, 0.3809], ["B", "1a", 0.4251, 0.7616, 0.6997], ["B", "1a", 0.3419, 0.0319, 0.1757], ["B", "1a", 0.4198, 0.6091, 0.8224], ["B", "1a", 0.3148, 0.9691, 0.3214], ["B", "1a", 0.4383, 0.2267, 0.1688], ["B", "1a", 0.4911, 0.8204, 0.8343], ["B", "1a", 0.528, 0.4846, 0.6893], ["B", "1a", 0.3913, 0.1273, 0.4045], ["B", "1a", 0.4676, 0.286, 0.3111], ["B", "1a", 0.6645, 0.6188, 0.6192], ["B", "1a", 0.6419, 0.8255, 0.7098], ["B", "1a", 0.5301, 0.0237, 0.2734], ["B", "1a", 0.6352, 0.5782, 0.9066], ["B", "1a", 0.6572, 0.3708, 0.8175], ["B", "1a", 0.7708, 0.7129, 0.8378], ["B", "1a", 0.807, 0.3775, 0.6927], ["B", "1a", 0.8774, 0.5892, 0.7048], ["B", "1a", 0.8735, 0.4362, 0.8263], ["H", "1a", -0.0458, 0.0867, 0.2231], ["H", "1a", 0.0836, 0.361, 0.0621], ["H", "1a", 0.0363, 0.3229, 0.8696], ["H", "1a", 0.0064, 0.1948, 0.4647], ["H", "1a", 0.2651, 0.8772, 0.6543], ["H", "1a", 0.2123, 0.6301, 0.2042], ["H", "1a", 0.2586, 0.6148, 0.8637], ["H", "1a", 0.1761, 0.5169, 0.4559], ["H", "1a", 0.3818, 0.9806, 0.8835], ["H", "1a", 0.445, 0.4058, 0.633], ["H", "1a", 0.388, 0.9042, 0.1017], ["H", "1a", 0.3409, 0.7971, 0.3534], ["H", "1a", 0.5509, 0.2367, 0.0913], ["H", "1a", 0.6745, 0.6324, 0.5178], ["H", "1a", 0.639, 0.9874, 0.6734], ["H", "1a", 0.4691, 0.0676, 0.4946], ["H", "1a", 0.6616, 0.2097, 0.855], ["H", "1a", 0.6283, 0.5607, 0.0081], ["H", "1a", 0.6027, 0.335, 0.3373], ["H", "1a", 0.7084, 0.8897, 0.268], ["H", "1a", 0.857, 0.7921, 0.8903], ["H", "1a", 0.9199, 0.218, 0.6447], ["H", "1a", 0.8519, 0.5382, 0.2908], ["H", "1a", 1.0393, 0.5847, 0.6642]], "relaxed_in": "r²SCAN", "before_relaxation": {"source": "a calculated one from the Open Quantum Materials Database", "space_group": "P1", "cell": {"a": 6.915, "b": 7.128, "c": 11.5, "alpha": 89, "beta": 89.95, "gamma": 61.61}, "sites": [["K", "1a", 0, 0, 0], ["K", "1a", 0.0436, 0.8297, 0.4577], ["Na", "1a", 0.2353, 0.2128, 0.6836], ["Na", "1a", 0.6837, 0.5633, 0.1892], ["B", "1a", 0.0826, 0.368, 0.316], ["B", "1a", 0.1581, 0.112, 0.2593], ["B", "1a", 0.164, 0.3136, 0.1684], ["B", "1a", 0.2481, 0.1362, 0.4001], ["B", "1a", 0.2573, 0.461, 0.2532], ["B", "1a", 0.3098, 0.3484, 0.3956], ["B", "1a", 0.371, 0.7737, 0.7072], ["B", "1a", 0.3801, 0.0466, 0.1632], ["B", "1a", 0.3937, 0.6211, 0.8351], ["B", "1a", 0.431, 0.9375, 0.3063], ["B", "1a", 0.4427, 0.2618, 0.1583], ["B", "1a", 0.4705, 0.8256, 0.8384], ["B", "1a", 0.4749, 0.4966, 0.6987], ["B", "1a", 0.5246, 0.0839, 0.3904], ["B", "1a", 0.5308, 0.2844, 0.3001], ["B", "1a", 0.5991, 0.6233, 0.6162], ["B", "1a", 0.5987, 0.8266, 0.7049], ["B", "1a", 0.6074, 0.0284, 0.2434], ["B", "1a", 0.6353, 0.577, 0.9096], ["B", "1a", 0.638, 0.3719, 0.8233], ["B", "1a", 0.7608, 0.7044, 0.831], ["B", "1a", 0.7642, 0.375, 0.6891], ["B", "1a", 0.8393, 0.5813, 0.6938], ["B", "1a", 0.8641, 0.4256, 0.8206], ["H", "1a", 0.0271, 0.0489, 0.2441], ["H", "1a", 0.0371, 0.3941, 0.0879], ["H", "1a", 0.0413, 0.3043, 0.8628], ["H", "1a", 0.1816, 0.0943, 0.4882], ["H", "1a", 0.1923, 0.8982, 0.6683], ["H", "1a", 0.1935, 0.6481, 0.2342], ["H", "1a", 0.2366, 0.6318, 0.8854], ["H", "1a", 0.2904, 0.4464, 0.4823], ["H", "1a", 0.3682, 0.9906, 0.8891], ["H", "1a", 0.3727, 0.4256, 0.6492], ["H", "1a", 0.4089, 0.9364, 0.0796], ["H", "1a", 0.4879, 0.7541, 0.3304], ["H", "1a", 0.509, 0.3084, 0.0717], ["H", "1a", 0.5874, 0.6369, 0.5127], ["H", "1a", 0.5923, 0.9856, 0.6638], ["H", "1a", 0.6423, 0.0072, 0.473], ["H", "1a", 0.6472, 0.2116, 0.8642], ["H", "1a", 0.6476, 0.5575, 0.0128], ["H", "1a", 0.6633, 0.3425, 0.3211], ["H", "1a", 0.7938, 0.9057, 0.2171], ["H", "1a", 0.8632, 0.7768, 0.8796], ["H", "1a", 0.8673, 0.2161, 0.6336], ["H", "1a", 0.8994, 0.4873, 0.3476], ["H", "1a", 0.9976, 0.57, 0.6437]]}}, "values": {"formation_energy_eV_per_atom": -0.377, "energy_above_hull_meV_per_atom": 8, "cohesive_energy_eV_per_atom": 4.39, "band_gap_eV": 5.78, "gap_is_direct": false, "least_direct_gap_eV": 5.83, "density_g_per_cm3": 1.29, "volume_Å3_per_atom": 10.07, "magnetic_order": "none", "dimensions_of_bonding": 3, "is_polar": true, "nearest_neighbours_Å": {"B–H": 1.19, "Na–H": 2.19, "K–H": 2.54}, "neighbours": {"K1": "9 H at 2.55 to 3.12 Å", "K2": "11 H at 2.54 to 3.28 Å", "Na1": "8 H at 2.26 to 2.75 Å", "Na2": "8 H (6 at 2.19 to 2.42 and 2 at 2.86 to 2.87 Å)", "B1, B2, B3, B4, B5, B6, B7, B8, B9, B10, B11, B12, B13, B14, B15, B16, B17, B18, B19, B20, B21, B22, B23 and B24": "1 H at 1.19 to 1.20 Å and 5 B at 1.76 to 1.78 Å", "H1, H2, H7, H14 and H17": "1 B at 1.19 to 1.20 Å and 1 K at 2.78 to 2.94 Å", "H3, H9 and H16": "1 B at 1.19 to 1.20 Å, 1 Na at 2.55 to 2.75 Å and 1 K at 2.65 to 2.75 Å", "H4, H8 and H21": "1 B at 1.19 Å and 1 K at 2.54 to 2.60 Å", "H5, H6, H10, H18, H19 and H23": "1 B at 1.19 to 1.20 Å and 1 Na at 2.19 to 2.44 Å", "H11, H15 and H24": "1 B at 1.20 Å, 1 Na at 2.35 to 2.40 Å and 1 K at 2.81 to 3.00 Å", "H12 and H22": "1 B at 1.20 Å, 1 Na at 2.42 to 2.50 Å and 1 K at 3.19 to 3.21 Å", "H13": "1 B at 1.20 Å, 1 Na at 2.86 Å and 1 K at 3.12 Å", "H20": "1 B at 1.20 Å, 1 K at 2.75 Å and 1 Na at 2.87 Å"}, "shortest_distances_of_other_pairs_Å": {"Na–B": 2.78, "K–B": 3.27}, "lowest_mixture_of_other_formulas": [{"formula": "K2B12H12", "space_group": "Fm-3", "share_of_atoms": 0.5, "formation_energy_eV_per_atom": -0.409, "structure_is_from": "the Materials Project"}, {"formula": "Na2B12H12", "space_group": "P2_1/c", "share_of_atoms": 0.5, "formation_energy_eV_per_atom": -0.361, "structure_is_from": "the Materials Project"}], "energy_above_that_mixture_meV_per_atom": 8}, "notes_on_the_results": {"notes": ["The crystal's relaxation moved far from the starting structure.", "No moments survive from a start with parallel spins.", "The band gap is indirect, from a point near k = (0.17, 0.22, −0.44) to Γ. The least direct gap lies at Γ. Here k is in the reciprocal axes of the conventional cell."]}, "run_times": {"relaxation_and_ground_state": ["The learned potential PET-MAD, first guess at the structure, which DFT may not use (52 atoms): 28 s on 4 vCPUs (Intel Xeon).", "r²SCAN single point, 3 runs (52 atoms): from 12 s (24 k-points, spin-polarised) to 57 s (90 k-points) on 16 vCPUs, summing to 82 s.", "r²SCAN relaxation, 5 runs (52 atoms): from 8 s (18 k-points, 2 steps) to 66 s (24 k-points, 11 steps) on 16 vCPUs, summing to 2.4 min.", "r²SCAN single point with band energies, 2 runs (52 atoms, 18 k-points): 23 s (bands at 22 k-points) and 49 s (bands at 89 k-points) on 16 vCPUs (Intel Xeon).", "Together these used 81 vCPU-minutes."]}}